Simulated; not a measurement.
{"formula": "KCa2NpO6", "space_group": "R3", "property": "band gap", "method": {"name": "HSE06, without phonons or spin–orbit coupling, but for the values that name the coupling", "program": "dft", "known_error": "In our three tests on gaps that end in an empty f level, HSE06 without spin–orbit coupling lay 0 to 1.1 eV above the measured optical gap."}, "notes": ["The change that spin–orbit coupling makes to the gap is from HSE06 made self-consistent with it.", "Coordinates of k are in the reciprocal axes of the conventional cell."], "structure": {"cell": {"a": 5.909, "c": 15.713}, "sites": [["K", "3a", 0, 0, 0], ["Ca", "3a", 0, 0, 0.2128], ["Ca", "3a", 0, 0, 0.7326], ["Np", "3a", 0, 0, 0.5274], ["O", "9b", 0.0389, 0.3637, 0.1289], ["O", "9b", 0.095, 0.7088, 0.2749]], "relaxed_in": "r²SCAN", "starting_structure": "a calculated one from the Alexandria database"}, "values": {"band_gap_eV": 3.25, "gap_type": "direct", "valence_top_at": "zone-boundary point k = (0, 0, 1.5)", "conduction_bottom_at": "zone-boundary point k = (0, 0, 1.5)", "least_direct_gap_eV": 3.25, "band_gap_with_spin_orbit_eV": 2.9, "least_direct_gap_with_spin_orbit_eV": 2.9}, "ground_state": {"method": "r²SCAN", "program": "dft", "energy_above_hull_meV_per_atom": 72, "band_gap_eV": 1.53, "band_gap_with_spin_orbit_eV": 1.24, "magnetic_order": "none"}, "notes_on_the_results": {"notes": ["The conduction bands are as low at Γ, to within 0.01 eV."]}, "run_times": {"this_property": ["HSE06 single point with band energies, 2 runs (10 atoms): 15 s (3×3×3 k-mesh, bands at 3 k-points) and 19 s (4×4×4 k-mesh, bands at 1 k-point) on 16 vCPUs (AMD EPYC).", "HSE06+SOC single point with band energies (10 atoms, 3×3×3 k-mesh, bands at 3 k-points): 58 s on 16 vCPUs (AMD EPYC).", "Together these used 25 vCPU-minutes."]}}